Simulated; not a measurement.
{"material": "ZrO2 with Cr on 18.8% of the cation sites and compensating vacancies on 4.69% of the O sites, stress-free", "wanted": "its permittivity, stiffness and piezoelectric constants", "series": ["ZrO2 with 6 X on cation sites and 3 anion vacancies, in a cell of 32 formula units, stress-free: the element X changes", "Fluorite oxides with 6 Cr on cation sites and 3 anion vacancies, in a cell of 32 formula units, stress-free: the host changes", "ZrO2 with 2n Cr on cation sites and n anion vacancies, in a cell of 32 formula units, stress-free: the number n changes"], "method": "Plane-wave PAW DFT in our DFT code, at 0 K, in a neutral periodic cell of 32 formula units, Zr26Cr6O61, with a smooth cutoff centred at 570 eV (510 in HSE06). Structures were searched with the learned potential PET-MAD, and relaxed on the forces of r²SCAN+rVV10. The cations are in one fixed quasi-random arrangement. Vacancies and guest anions are on the lowest sites that a search of each stress-free phase found. The search for the tetragonal phase leans against forms in which Hf and Zr lose their eighth bond, so such a form can lie lower. The cell's edges are relaxed and its angles held, but for the monoclinic one. The moments of Cr start high and parallel, and there is no Hubbard U. Values in r²SCAN, PBEsol, LDA and HSE06 are each relaxed again in that functional, on its own lattice. Gaps are between the last filled and the first empty level on four k-points that include Γ, after a search for lower electronic states. Optical permittivities and Born charges are by perturbation theory, on k-points that our DFT code refines. The ions' harmonic response, the stiffness and the Berry phases are by finite differences on the k-point (¼, ¼, ¼), and in HSE06 on those four points.", "definitions": "Permittivities are relative and at fixed strain, stiffnesses are at fixed field, and piezoelectric constants are the proper ones. All are those of one domain, with no part from moving walls, hopping defects or a change of phase. Axes 1, 2 and 3 are x, y and z, which lie along or near each cell's a, b and c. In the polar phase a is the long axis, and c points along the polarisation as counted from the fluorite structure. The tetragonal phase has a cell like the fluorite's, and its fourfold axis is that of its largest shift, which is usually a. d33f is along c, with the plane across it clamped. A mean is a third of the trace. The effective polar frequency is that at which one vibration with all the Born charges' strength would give the ions' part of the permittivity. The shifts are means along axis 3, for a field or a strain along it, and linearity is tested only there. Coordinations are Hoppe's effective ones.", "known_errors": ["Mean errors of r²SCAN+rVV10 against measurements at room temperature, with marks that were set beforehand: monoclinic and polar fluorites' static permittivity, 17% on 4 values (mark 25%); bulk yttria-stabilised zirconia's static permittivity, 21% on 4 values (mark 20%) and 44% on 1 change with doping, which misses; doped tetragonal and cubic films' static permittivity, 41% on 6 values (mark 25%), which misses; yttria-stabilised zirconia's optical permittivity, 9% on 1 value (mark 10%).", "For HfO2 and its alloys alone, the sizes were off by these amounts: static permittivity −31 to +145% (8 values).", "For ZrO2 and its alloys alone, the sizes were off by these amounts: static permittivity −11 to +27% (6 values); optical permittivity +9% (1 value).", "Laboratories differ by up to about half on these permittivities. Stiffnesses, piezoelectric constants, strained films and uncompensated vacancies weren't checked against measurements.", "Against denser k-meshes, in one or two doped cells, the semilocal permittivities, stiffnesses and e33 moved by 0.2% at most, and the shears' e by under 2%, but the one k-point splits tetragonal HfO2's two equal principal values by up to 6%.", "In 16 polar cells VASP, along our DFT code's patterns of shifts, differed on average by 2.9% in the ions' part of ε33, 3.7% in e33 and 0.6% in C33.", "In 3 doped hafnias, the standard deviation between two or three quasi-random arrangements was 0 to 2% in the monoclinic phase's mean static permittivity, 1 to 5% in the polar one's, 18 to 39% in the tetragonal one's and 7 to 43% in e33.", "In 5 doped zirconias, the standard deviation between two or three quasi-random arrangements was 0 to 1% in the monoclinic phase's mean static permittivity, 1 to 10% in the polar one's, 2 to 7% in the tetragonal one's and 3 to 32% in e33."], "doubts": ["Some of these results are doubtful; see the notes after them."], "phases": {"polar orthorhombic (Pca2₁)": {"mean_static_permittivity": {"r²SCAN+rVV10": 27.8, "r²SCAN": 27.0, "PBEsol": 26.6, "HSE06": 25.8}, "static_permittivity_11_22_33": {"r²SCAN+rVV10": [21.8, 25.2, 36.2], "r²SCAN": [21.9, 25.9, 33.2], "PBEsol": [22.6, 26.9, 30.2], "HSE06": [21.5, 25.3, 30.7]}, "mean_optical_permittivity": {"r²SCAN+rVV10": 5.14, "r²SCAN": 5.1, "PBEsol": 5.83, "HSE06": 4.66}, "e33_C_per_m2": {"r²SCAN+rVV10": -1.71, "r²SCAN": -1.52, "PBEsol": -1.53, "HSE06": -1.59}, "e31_C_per_m2": {"r²SCAN+rVV10": -0.17, "r²SCAN": -0.53, "PBEsol": -0.27, "HSE06": -0.85}, "e32_C_per_m2": {"r²SCAN+rVV10": -0.85, "r²SCAN": -0.82, "PBEsol": -0.74, "HSE06": -0.79}, "e15_C_per_m2": {"r²SCAN+rVV10": -0.03, "r²SCAN": -0.04, "PBEsol": -0.2, "HSE06": -0.08}, "e24_C_per_m2": {"r²SCAN+rVV10": 0.65, "r²SCAN": 0.6, "PBEsol": 0.54, "HSE06": 0.43}, "d33_pm_per_V": {"r²SCAN+rVV10": -6.6, "r²SCAN": -6.4, "PBEsol": -6.1, "HSE06": -7.9}, "d31_pm_per_V": {"r²SCAN+rVV10": 2.4, "r²SCAN": -0.6, "PBEsol": 0.9, "HSE06": -4.0}, "d32_pm_per_V": {"r²SCAN+rVV10": -2.4, "r²SCAN": -2.1, "PBEsol": -2.1, "HSE06": -2.0}, "d15_pm_per_V": {"r²SCAN+rVV10": -0.6, "r²SCAN": -1.0, "PBEsol": -5.8, "HSE06": -2.8}, "d24_pm_per_V": {"r²SCAN+rVV10": 7.7, "r²SCAN": 6.5, "PBEsol": 6.6, "HSE06": 2.0}, "d33f_pm_per_V": {"r²SCAN+rVV10": -6.52, "r²SCAN": -6.9, "PBEsol": -6.19, "HSE06": -8.5}, "C11_C22_C33_GPa": {"r²SCAN+rVV10": [275, 361, 346], "r²SCAN": [253, 353, 334], "PBEsol": [258, 325, 308], "HSE06": [234, 357, 329]}, "C23_C13_C12_GPa": {"r²SCAN+rVV10": [122, 95, 120], "r²SCAN": [115, 78, 110], "PBEsol": [101, 81, 105], "HSE06": [110, 59, 100]}, "C44_C55_C66_GPa": {"r²SCAN+rVV10": [75, 45, 85], "r²SCAN": [73, 40, 83], "PBEsol": [70, 44, 76], "HSE06": [75, 36, 82]}, "Hill_bulk_and_shear_moduli_GPa": {"r²SCAN+rVV10": [180, 78], "r²SCAN": [164, 75], "PBEsol": [153, 72], "HSE06": [147, 72]}, "gap_eV": {"r²SCAN+rVV10": 2.01, "r²SCAN": 2.04, "PBEsol": 0.91, "HSE06": 3.9}, "lattice_constants_A": {"r²SCAN+rVV10": [5.202, 5.036, 5.059], "r²SCAN": [5.225, 5.046, 5.073], "PBEsol": [5.183, 5.032, 5.05], "HSE06": [5.216, 5.032, 5.064]}, "no_value": {"LDA": "It relaxed to a structure nearer to the tetragonal phase. It ended 0.42 Å rms from the pure tetragonal phase, with 6 atoms over 0.7 Å from its sites, and 23% of the way to the antipolar phase."}, "what_explains_them_in_r²SCAN+rVV10": {"volume_per_cation_site_A3": 33.13, "density_g_per_cm3": 5.732, "by_element": {"Cr": {"coordination": 5.3, "bond_A": 1.99, "bader_charge_e": 1.87, "mean_born_charge_e": 3.35, "shift_against_O_pm_per_MV_per_cm": 0.73, "shift_against_O_pm_per_percent_of_strain": -1.39}, "Zr": {"coordination": 6.4, "bond_A": 2.129, "bader_charge_e": 2.68, "mean_born_charge_e": 5.32, "shift_against_O_pm_per_MV_per_cm": 2.05, "shift_against_O_pm_per_percent_of_strain": -1.16}, "O": {"coordination": 3.3, "bond_A": 2.104, "bader_charge_e": -1.32, "mean_born_charge_e": -2.6}}, "largest_shear_stress_that_the_held_shape_leaves_GPa": 2.1, "anions'_mean_polar_shift_A": 0.182, "moment_muB": 18.0, "vacancies'_and_guest_anions'_sites": [{"what": "anion vacancy", "bonded_sites": ["Cr", "Zr", "Zr", "Zr"], "nearest_dopant_A": 2.1, "nearest_vacancy_A": 6.2}, {"what": "anion vacancy", "bonded_sites": ["Cr", "Cr", "Zr"], "nearest_dopant_A": 2.0, "nearest_vacancy_A": 3.1}, {"what": "anion vacancy", "bonded_sites": ["Cr", "Cr", "Zr", "Zr"], "nearest_dopant_A": 2.1, "nearest_vacancy_A": 3.1}], "effective_polar_frequency_per_cm": 278, "ions'_part_of_the_permittivity_33": {"linear": 31.1, "between fields of ±1 MV/cm": 38.2}, "with_the_ions_clamped": {"e33_C_per_m2": 0.5, "C33_GPa": 422}, "ions'_part_of_e33_C_per_m2": {"linear": -2.21, "between strains of ±0.5%": -2.22}}}, "tetragonal (P4₂/nmc)": {"mean_static_permittivity": {"r²SCAN+rVV10": 27.4, "r²SCAN": 28.9, "PBEsol": 30.1, "LDA": 30.3, "HSE06": 30.7}, "static_permittivity's_principal_values": {"r²SCAN+rVV10": [23.2, 27.3, 31.7], "r²SCAN": [23.7, 27.8, 35.3], "PBEsol": [25.3, 27.3, 37.6], "LDA": [24.0, 25.1, 41.8], "HSE06": [22.8, 26.4, 42.7]}, "mean_optical_permittivity": {"r²SCAN+rVV10": 5.2, "r²SCAN": 5.17, "PBEsol": 5.97, "LDA": 6.15, "HSE06": 4.73}, "Hill_bulk_and_shear_moduli_GPa": {"r²SCAN+rVV10": [193, 84]}, "gap_eV": {"r²SCAN+rVV10": 1.74, "r²SCAN": 1.74, "PBEsol": 0.66, "LDA": 0.48, "HSE06": 3.57}, "lattice_constants_A": {"r²SCAN+rVV10": [5.102, 5.044, 5.073], "r²SCAN": [5.119, 5.053, 5.089], "PBEsol": [5.092, 5.026, 5.063], "LDA": [5.046, 4.986, 5.019], "HSE06": [5.105, 5.039, 5.076]}, "share_of_Hf_and_Zr_with_eight_bonds_of_those_that_vacancies_allow": {"r²SCAN+rVV10": 0.49, "r²SCAN": 0.49, "PBEsol": 0.49, "LDA": 0.55, "HSE06": 0.49}, "what_explains_them_in_r²SCAN+rVV10": {"volume_per_cation_site_A3": 32.64, "density_g_per_cm3": 5.819, "by_element": {"Cr": {"coordination": 5.3, "bond_A": 1.983, "bader_charge_e": 1.86, "mean_born_charge_e": 3.29, "shift_against_O_pm_per_MV_per_cm": 0.44}, "Zr": {"coordination": 6.7, "bond_A": 2.144, "bader_charge_e": 2.68, "mean_born_charge_e": 5.36, "shift_against_O_pm_per_MV_per_cm": 1.07}, "O": {"coordination": 3.3, "bond_A": 2.113, "bader_charge_e": -1.33, "mean_born_charge_e": -2.61}}, "largest_shear_stress_that_the_held_shape_leaves_GPa": 1.0, "anions'_mean_tetragonal_shift_along_a_b_c_A": [0.21, 0.02, 0.06], "moment_muB": 18.0, "vacancies'_and_guest_anions'_sites": [{"what": "anion vacancy", "bonded_sites": ["Cr", "Cr", "Cr", "Zr"], "nearest_dopant_A": 2.1, "nearest_vacancy_A": 3.2}, {"what": "anion vacancy", "bonded_sites": ["Cr", "Zr", "Zr", "Zr"], "nearest_dopant_A": 2.1, "nearest_vacancy_A": 3.2}, {"what": "anion vacancy", "bonded_sites": ["Cr", "Zr", "Zr", "Zr"], "nearest_dopant_A": 2.1, "nearest_vacancy_A": 5.2}], "effective_polar_frequency_per_cm": 281, "ions'_part_of_the_permittivity_33": {"linear": 23.8, "between fields of ±1 MV/cm": 24.7}}}, "monoclinic (P2₁/c)": {"mean_static_permittivity": {"r²SCAN+rVV10": 18.8, "r²SCAN": 19.2, "PBEsol": 20.8, "HSE06": 18.4}, "static_permittivity's_principal_values": {"r²SCAN+rVV10": [16.1, 19.6, 20.6], "r²SCAN": [16.5, 20.1, 21.0], "PBEsol": [17.6, 22.3, 22.5], "HSE06": [15.9, 19.4, 20.0]}, "mean_optical_permittivity": {"r²SCAN+rVV10": 5.0, "r²SCAN": 4.97, "PBEsol": 5.97, "HSE06": 4.53}, "Hill_bulk_and_shear_moduli_GPa": {"r²SCAN+rVV10": [192, 84]}, "gap_eV": {"r²SCAN+rVV10": 1.28, "r²SCAN": 1.3, "PBEsol": 0.32, "LDA": 0.18, "HSE06": 3.12}, "lattice_constants_A": {"r²SCAN+rVV10": [5.277, 5.111, 5.128], "r²SCAN": [5.295, 5.128, 5.135], "PBEsol": [5.265, 5.099, 5.117], "LDA": [5.216, 5.057, 5.077], "HSE06": [5.282, 5.122, 5.117]}, "no_value": {"LDA": "Its gap is under 0.3 eV, so no response was calculated."}, "what_explains_them_in_r²SCAN+rVV10": {"angles_deg": [90.0, 90.0, 98.6], "volume_per_cation_site_A3": 34.18, "density_g_per_cm3": 5.555, "by_element": {"Cr": {"coordination": 5.2, "bond_A": 1.989, "bader_charge_e": 1.86, "mean_born_charge_e": 3.32, "shift_against_O_pm_per_MV_per_cm": 0.55}, "Zr": {"coordination": 6.5, "bond_A": 2.129, "bader_charge_e": 2.67, "mean_born_charge_e": 5.29, "shift_against_O_pm_per_MV_per_cm": 0.55}, "O": {"coordination": 3.3, "bond_A": 2.102, "bader_charge_e": -1.32, "mean_born_charge_e": -2.58}}, "largest_shear_stress_that_the_held_shape_leaves_GPa": 0.6, "moment_muB": 18.0, "vacancies'_and_guest_anions'_sites": [{"what": "anion vacancy", "bonded_sites": ["Cr", "Cr", "Zr"], "nearest_dopant_A": 2.0, "nearest_vacancy_A": 2.8}, {"what": "anion vacancy", "bonded_sites": ["Cr", "Cr", "Zr"], "nearest_dopant_A": 2.1, "nearest_vacancy_A": 2.8}, {"what": "anion vacancy", "bonded_sites": ["Cr", "Zr", "Zr"], "nearest_dopant_A": 2.1, "nearest_vacancy_A": 6.2}], "effective_polar_frequency_per_cm": 352, "ions'_part_of_the_permittivity_33": {"linear": 14.5, "between fields of ±1 MV/cm": 14.5}}}}, "changes": {"from": "ZrO2, stress-free", "the polar phase's mean static permittivity": {"r²SCAN+rVV10": 2.8, "r²SCAN": 1.2, "PBEsol": 0.2, "HSE06": 1.0, "methods_agree_on_the_sign": "too close to tell"}, "the polar phase's e33, in C/m²": {"r²SCAN+rVV10": -0.05, "r²SCAN": -0.04, "PBEsol": 0.03, "HSE06": -0.18, "methods_agree_on_the_sign": "no"}, "the polar phase's d33 with its plane clamped, in pm/V": {"r²SCAN+rVV10": -2.09, "r²SCAN": -3.0, "PBEsol": -1.9, "HSE06": -4.94, "methods_agree_on_the_sign": "yes"}, "the tetragonal phase's mean static permittivity": {"r²SCAN+rVV10": -21.3, "r²SCAN": -27.9, "PBEsol": -21.4, "LDA": -9.9, "HSE06": -21.6, "methods_agree_on_the_sign": "yes"}, "the monoclinic phase's mean static permittivity": {"r²SCAN+rVV10": -1.0, "r²SCAN": -0.9, "PBEsol": 0.2, "HSE06": -0.8, "methods_agree_on_the_sign": "too close to tell"}}, "r²SCAN+rVV10_structure_of_the_polar_phase": {"cell_A": [[10.405, 0.0, 0.0], [0.0, 10.071, 0.0], [0.0, 0.0, 10.117]], "fractional_positions": {"Cr": "0.9849 0.0065 0.9856; 0.7744 0.5021 0.7328; 0.5477 0.7658 0.7067; 0.4876 0.5085 0.4943; 0.5253 0.2484 0.2517; 0.2184 0.5075 0.7380", "Zr": "0.9774 0.9988 0.4927; 0.0192 0.7642 0.7654; 0.0255 0.7524 0.2674; 0.9789 0.4942 0.0002; 0.9927 0.4869 0.5030; 0.0139 0.2589 0.7523; 0.0080 0.2529 0.2419; 0.7659 0.9934 0.7559; 0.7421 0.0124 0.2416; 0.7236 0.7286 0.9687; 0.7451 0.7538 0.4848; 0.7601 0.4864 0.2609; 0.7377 0.2580 0.0045; 0.7242 0.2749 0.5147; 0.4914 0.9814 0.9994; 0.4903 0.0032 0.5005; 0.5173 0.7534 0.2527; 0.4758 0.4761 0.0210; 0.5141 0.2657 0.7645; 0.2688 0.9905 0.7633; 0.2669 0.9892 0.2538; 0.2311 0.7626 0.0128; 0.2566 0.7488 0.5216; 0.2654 0.4829 0.2644; 0.2351 0.2533 0.9967; 0.2348 0.2382 0.4864", "O": "0.8674 0.8625 0.8971; 0.8963 0.8556 0.6212; 0.8627 0.8589 0.3420; 0.9058 0.6081 0.8364; 0.8223 0.5951 0.5762; 0.9252 0.5958 0.3432; 0.8144 0.5970 0.0851; 0.8578 0.3574 0.8783; 0.8858 0.3669 0.6310; 0.8639 0.3532 0.3805; 0.8798 0.3609 0.1276; 0.9304 0.0920 0.8274; 0.8149 0.0997 0.5832; 0.9135 0.0970 0.3255; 0.8311 0.0846 0.0740; 0.6103 0.8848 0.8578; 0.6489 0.8933 0.6127; 0.6103 0.9014 0.3640; 0.6533 0.8723 0.1113; 0.6535 0.6372 0.8024; 0.5715 0.6710 0.5433; 0.6833 0.6614 0.3131; 0.5599 0.6465 0.0675; 0.6019 0.3771 0.9023; 0.6252 0.4050 0.6457; 0.6146 0.4098 0.3918; 0.6294 0.3779 0.1427; 0.6725 0.1500 0.8391; 0.5666 0.1656 0.5939; 0.6646 0.1635 0.3474; 0.5840 0.1283 0.1137; 0.3587 0.8614 0.8894; 0.4035 0.8674 0.6337; 0.3664 0.8584 0.3836; 0.3883 0.8577 0.1336; 0.3429 0.5882 0.6120; 0.4262 0.5944 0.3343; 0.3152 0.5917 0.0894; 0.3586 0.3957 0.8557; 0.3610 0.3759 0.4222; 0.3842 0.3435 0.1444; 0.4247 0.1095 0.8517; 0.3277 0.1049 0.5969; 0.4128 0.1146 0.3435; 0.3177 0.0894 0.0808; 0.1129 0.9043 0.8865; 0.1523 0.8744 0.6405; 0.1177 0.8859 0.3930; 0.1207 0.8949 0.1388; 0.1817 0.6609 0.8476; 0.0921 0.6236 0.6185; 0.1749 0.6436 0.3545; 0.0606 0.6594 0.0893; 0.1033 0.4055 0.8642; 0.1525 0.3728 0.6195; 0.1102 0.3827 0.3683; 0.1354 0.3919 0.1207; 0.1812 0.1635 0.8238; 0.0674 0.1471 0.5784; 0.1622 0.1437 0.3239; 0.0673 0.1610 0.0613"}}, "notes_on_the_results": {"doubts": ["In r²SCAN+rVV10, r²SCAN and HSE06 the polar cell lies 27 to 30% of the way from the pure phase to the tetragonal phase, so its piezoelectric constants can be far from an undistorted one's.", "The polar phase's ions don't respond linearly to fields of ±1 MV/cm in r²SCAN+rVV10, so its linear values may hold only for much smaller ones.", "In every method the tetragonal cell has distorted with the cell's own period, and only 49 to 55% of the Hf and Zr that could have eight bonds keep them. That can halve its permittivity.", "In LDA the tetragonal phase's gap is under 0.6 eV, where a functional's error in the gap can weigh heavily on the responses.", "In PBEsol the monoclinic phase's gap is under 0.6 eV, where a functional's error in the gap can weigh heavily on the responses."]}, "run_times": ["one phase's search with PET-MAD, and its r²SCAN+rVV10 relaxations in our DFT code, 6 runs (93 atoms): 969 to 6,869 s each on 8 vCPUs (AMD EPYC).", "r²SCAN+rVV10 relaxations and responses to fields and strains, for 3 phases, in our DFT code (93 atoms): 541 s on one H200.", "the phases relaxed again in r²SCAN, in our DFT code, with steps from PET-MAD (93 atoms): 1,349 s on 8 vCPUs (AMD EPYC).", "r²SCAN relaxations and responses to fields and strains, for 3 phases, in our DFT code (93 atoms): 298 s on one H200.", "the phases relaxed again in PBEsol, in our DFT code, with steps from PET-MAD (93 atoms): 805 s on 8 vCPUs (AMD EPYC).", "PBEsol relaxations and responses to fields and strains, for 3 phases, in our DFT code (93 atoms): 178 s on one H200.", "the phases relaxed again in LDA, in our DFT code, with steps from PET-MAD (93 atoms): 1,045 s on 8 vCPUs (AMD EPYC).", "LDA relaxations and responses to fields and strains, for 2 phases, in our DFT code (93 atoms): 60 s on one H100.", "HSE06 relaxations and responses to fields and strains, for 3 phases, in our DFT code (93 atoms): 1,087 s on one H100."]}